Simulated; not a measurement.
{"property": "capture of carriers at a defect's level", "host": "α-quartz SiO₂", "formula": "SiO2", "space_group": "P3_221", "defect": "As on a site of Si next to a vacancy of Si", "symbol": "As_Si–v_Si", "level": "(0/-1)", "method": "Every value is calculated by DFT, and not measured, in our plane-wave PAW DFT code. Each is under its method's name: the screened hybrid HSE06; DD-r²SCAN, which is r²SCAN with a share of 1/ε∞ = 0.417 of unscreened exact exchange; the middle-range hybrid HISS; or plain r²SCAN, whose gap is too narrow. The cell has 144 sites, on r²SCAN's lattice, with one mean-value k-point and smooth cutoffs centred on 510 eV (HSE06 and HISS) and 540 eV (DD-r²SCAN and r²SCAN). Each charge's start came from a search of many sites, shapes and spins in r²SCAN and HSE06, on an earlier build. HSE06 relaxed those starts. To find two states that a downhill path joins, one charge's structure is then given the other charge and relaxed. Each method relaxed both states at those spins, and followed each along the line through the minima, with closed shells kept unpolarised. Lower electronic states were searched for at both minima's structures, and not at the other points. The points take a looser SCF tolerance than the default, which moved a test's energy by under 0.2 meV. Where the carrier leaves its orbital on the defect, the difference of the two curves is extended as a straight line. Levels have Kumagai and Oba's correction (Phys. Rev. B 89, 195205), and count from that method's own band edges. The ions beyond the cell are added, as a second vibration that a point charge displaces, to the relaxation energies, Huang–Rhys factors, light, barriers and cross-sections. Cross-sections follow Alkauskas, Yan and Van de Walle (Phys. Rev. B 90, 075202), on each method's anharmonic curves. All take HSE06's electron–phonon coupling with the bands within 26 meV of the edge, uncorrected for the cell's charge, and a point charge's Sommerfeld factor at HSE06's harmonic mean mass. That analysis is by our own code. There is no spin–orbit coupling, dispersion term, vibrational entropy or narrowing of the gap by vibrations.", "lab_check": {"result": "This kind missed most of the marks that were set before it was compared with measurements. Only its levels passed. The figures are HSE06's, mostly for Si, Ge and GaN, and no gate oxide or silicon nitride was checked.", "levels": "Passed in HSE06 and DD-r²SCAN, and missed in the other two. 55 of 57 were found, and missed by 0.13 eV on average (10% of the gap), and by up to 0.67. DD-r²SCAN's missed by 0.13, HISS's by 0.18 and r²SCAN's by 0.28. Differences within a host missed by 0.14 eV, which is 90% of their mean size, though those over 0.2 eV had the right sign in 93% of pairs. The only three in oxides (Ga₂O₃ and ZnO) were all about 0.4 eV too shallow (34 to 71% of their depth). HSE06's gaps of GaN and AlN are 8% too narrow, and the other hybrids' 5 to 16% too wide. Oxides' gaps may be further off.", "relaxation_energies": "Missed. 20 were too large by 0.17 eV on average (53% of the measured mean), as an offset and not a factor, and the other hybrids' were larger still. In GaN about 0.07 eV of that comes from how the measured ones are defined. Changes within a host were good to 28%, and those over 0.1 eV had the right sign in 96% of pairs. Ten phonon energies were 37% too low, largely as they leave out the ions beyond the cell.", "light": "Missed. All 16 energies were too low, by 0.45 eV on average (17%; DD-r²SCAN's missed by 12% and HISS's by 11%) and by up to 1.3 in ZnO, though changes over 0.2 eV within a host all had the right sign. Ten widths in GaN were within 11% on average, but their order was unreliable.", "cross_sections": "Missed badly. 30 of 44 got a value. The 16 that release under three times their relaxation energy were off by a median factor of 10, and by up to 10⁵. The other 14 were off by a median factor of about 6,000, and by up to 10¹⁰ or more, nearly all too low, as were all 7 at attractive centres.", "barriers": "Missed. The cross-sections' own had a value for only 11, which missed by 0.02 eV on average, or as much as their size. Of the 16 classical barriers on the curves, 8 were under 0.1 eV, and the rest were 0.12 to 2.3 eV. So a high barrier or a small cross-section here doesn't show that the real capture is slow."}, "known_error": "A random sample, of 69 levels of 25 defects, was repeated in HSE06 in a cell about twice as large, at one k-point. In gaps over 2 eV the levels moved by 0.3% of the gap on average, the relaxation energies by 1.5% of their mean and the barriers by 5% of theirs. In narrower gaps those were 1.3%, 7% and 27%, the last mostly in a few cases. Cross-sections typically moved under twofold, but at worst by over 10⁵ (in Ge). By the later, fuller set of those repeats, about one in nine distances between the minima, and one in seven Huang–Rhys factors, moved by 10% or more. Searching 26 crossings in all coordinates changed their barriers by about 20% of their mean, and lowered 5 by over 0.1 eV. In a small cell, VASP's HSE06 repeated 172 sums of the two relaxation energies to 0.3% of their mean in the wider gaps, and to 0.5% in the narrower. In one more it ended in another electronic state, and was 55% higher. A barrier that rests on an extended curve is rough. Searching 61 defects again, with three times the random moves, found a lower state at 7 of their 183 stable charges (4%).", "definitions": "Q is the mass-weighted distance along the straight line from the higher charge's minimum (x = 0) to the lower's (x = 1). A charge's relaxation energy is its energy at the other's structure above its own minimum. Its phonon energy is from the cell's curvature along Q about that minimum, and its Huang–Rhys factor counts the phonons in its relaxation. A barrier on the curves is the least classical energy at which the two states meet, with the carrier at its band's edge. Tunnelling or a crossing off the line can make a real activation energy far lower, and a repulsive centre's field adds to it. Marcus's is (released − λ)²/4λ, for the mean relaxation energy λ, where the two are within twofold. A capture is inverted if it releases more than the final charge's relaxation energy. Light's energies are vertical ones, between the level and that band's edge. They're given where they lie in the gap and both charges keep the carrier on the defect, and don't show that it glows. A width is at half height, for a Gaussian. It takes one vibration along the line for all those in the cell, and so is narrower than they would give wherever soft and stiff ones both take part. A cross-section is for direct capture by many phonons alone, into one final structure, and is the coefficient over √(3kT/m), with the density-of-states mass. It leaves out capture through excited or hydrogen-like states, other vibrations, Auger capture and light, so a real one can be far larger. The carrier is taken to be in its band, though many oxides trap holes by themselves. A host's atom between the sites, with an empty site beside it, has sometimes just swung aside by about 1 Å, with its bonds whole. A small v is a vacancy.", "notes_with_values_in_HSE06_unless_they_name_another_method": ["Some of these results are doubtful; see the notes after them."], "band_gap_eV": {"HSE06": 7.82, "DD-r²SCAN": 10.58, "HISS": 8.97, "r²SCAN": 6.61}, "level_above_valence_band_eV": {"HSE06": 4.33, "DD-r²SCAN": 6.23, "HISS": 5.12, "r²SCAN": 3.35}, "distance_between_the_minima_u½Å": {"HSE06": 6.33, "DD-r²SCAN": 6.19, "HISS": 6.37, "r²SCAN": 6.49}, "longest_move_of_an_atom_Å": {"HSE06": 0.92, "DD-r²SCAN": 0.9, "HISS": 0.92, "r²SCAN": 0.96}, "part_of_each_relaxation_energy_from_ions_beyond_the_cell_eV": 0.33, "states": [{"charge": 0, "net_spin_μB": 1, "structure_in_HSE06": "One O lies between the sites, with 2 Si at 1.67 Å. One As lies on a 4-fold site of Si, with 4 O at 1.59 to 1.72 Å. One O lies 0.75 Å from a 2-fold site of O, with 1 O at 1.32 Å. A 2-fold site of O is empty, 1.71 Å from the O, 3.96 Å from the As and 2.95 Å from the O. A 4-fold site of Si is empty, 1.66 Å from the O, 3.00 Å from the As and 1.77 Å from the O. A 2-fold site of O is empty, 1.34 Å from the O, 4.03 Å from the As and 2.26 Å from the O.", "relaxation_energy_eV": {"HSE06": 2.02, "DD-r²SCAN": 2.23, "HISS": 2.2, "r²SCAN": 1.83}, "phonon_energy_meV": {"HSE06": 32, "DD-r²SCAN": 36, "HISS": 35, "r²SCAN": 30}, "Huang_Rhys_factor": {"HSE06": 55.0, "DD-r²SCAN": 55.0, "HISS": 57.0, "r²SCAN": 53.0}}, {"charge": -1, "net_spin_μB": 0, "structure_in_HSE06": "One O lies between the sites, with 2 Si at 1.65 to 1.68 Å. One O lies between the sites, with 1 O at 1.51 Å and 1 Si at 1.75 Å. One As lies on a 4-fold site of Si, with 4 O at 1.59 to 1.72 Å. A 2-fold site of O is empty, 1.76 Å from the O, 1.75 Å from the O and 3.98 Å from the As. A 4-fold site of Si is empty, 1.59 Å from the O, 1.95 Å from the O and 3.04 Å from the As. A 2-fold site of O is empty, 1.22 Å from the O, 3.09 Å from the O and 4.06 Å from the As.", "relaxation_energy_eV": {"HSE06": 2.33, "DD-r²SCAN": 2.34, "HISS": 2.34, "r²SCAN": 2.27}, "phonon_energy_meV": {"HSE06": 47, "DD-r²SCAN": 51, "HISS": 49, "r²SCAN": 45}, "Huang_Rhys_factor": {"HSE06": 45.0, "DD-r²SCAN": 42.0, "HISS": 43.0, "r²SCAN": 46.0}}], "electron_capture": {"reaction": "As_Si–v_Si(0) + e⁻ → As_Si–v_Si(-1)", "centre": "neutral", "energy_released_eV": {"HSE06": 3.49, "DD-r²SCAN": 4.35, "HISS": 3.86, "r²SCAN": 3.26}, "barrier_on_the_curves_eV": {"HSE06": "not found, as the level stops moving", "DD-r²SCAN": "not found, as the level stops moving", "HISS": "not found, as the level stops moving", "r²SCAN": "not found, as the level stops moving"}, "Marcus's_barrier_eV": {"HSE06": 0.2, "DD-r²SCAN": 0.46, "HISS": 0.28, "r²SCAN": 0.18}, "emitted_light_eV": {"HSE06": 1.16, "DD-r²SCAN": 2.01, "HISS": 1.52, "r²SCAN": 0.99}, "absorbed_light_that_frees_the_carrier_eV": {"HSE06": 5.51, "DD-r²SCAN": 6.58, "HISS": 6.06, "r²SCAN": 5.09}, "no_cross_section": "The curves give none."}, "hole_capture": {"reaction": "As_Si–v_Si(-1) + h⁺ → As_Si–v_Si(0)", "centre": "attractive", "energy_released_eV": {"HSE06": 4.33, "DD-r²SCAN": 6.23, "HISS": 5.12, "r²SCAN": 3.35}, "barrier_rests_on_an_extended_curve_in": "r²SCAN", "barrier_on_the_curves_eV": {"DD-r²SCAN": "over 2.5", "HISS": "not found, as too few points count"}, "Marcus's_barrier_eV": {"HSE06": 0.53, "DD-r²SCAN": 1.7, "HISS": 0.89, "r²SCAN": 0.21}, "emitted_light_eV": {"HSE06": 2.31, "DD-r²SCAN": 4.0, "HISS": 2.91, "r²SCAN": 1.52}, "its_width_at_0_K_eV": {"HSE06": 0.64, "DD-r²SCAN": 0.64, "HISS": 0.65, "r²SCAN": 0.59}, "absorbed_light_that_frees_the_carrier_eV": {"HSE06": 6.67, "DD-r²SCAN": 8.57, "HISS": 7.45, "r²SCAN": 5.62}, "no_cross_section": "No usable electron–phonon coupling was obtained."}, "agreement_between_methods": {"the_level_lies": {"in the gap's upper half": "HSE06, DD-r²SCAN, HISS and r²SCAN"}, "the_electron's_capture_is": {"inverted": "HSE06, DD-r²SCAN, HISS and r²SCAN"}, "the_hole's_capture_is": {"inverted": "HSE06, DD-r²SCAN, HISS and r²SCAN"}, "range_of_λ_among_the_hybrids_as_percent_of_its_mean": 5}, "atoms_in_HSE06": {"orbital_that_takes_the_carrier": "By Löwdin's projections at x = 0.5 and one k-point, which can make like atoms differ, it has 64% on O2 (mostly p) and 33% on O3 (mostly p), and 0% on the half of the atoms that is furthest from the defect.", "bonds_and_near_distances_that_change_most_Å_from_0_to_-1": ["O2–Si3 2.428 → 1.646", "O3–O4 3.060 → 3.663", "O2–O3 1.321 → 1.514", "O1–O3 2.935 → 2.746", "Si3–O11 1.597 → 1.696", "O2–O4 3.062 → 2.983", "O12–Si3 1.603 → 1.667", "Si3–O3 1.693 → 1.755", "Si3–O10 1.595 → 1.647"], "columns": "atom | place at x = 0, in Å from the defect's middle | move to x = 1, in Å | moments at x = 0 and 1, in μB | Bader charges likewise", "nearest_atoms": ["O1 | 1.31 -0.79 -0.30 | -0.01 0.10 0.07 | 0.00 0.00 | -1.64 -1.64", "As1 | -2.46 -0.21 1.72 | -0.01 -0.03 0.02 | 0.00 0.00 | 2.94 2.94", "O2 | -0.02 1.76 -0.51 | -0.70 -0.45 -0.26 | 0.69 0.00 | -0.16 -0.87", "O3 | -0.76 1.03 -1.33 | 0.32 -0.55 -0.67 | 0.27 0.00 | -0.70 -0.82", "Si1 | 2.17 -0.56 1.12 | 0.00 0.03 0.05 | 0.00 0.00 | 3.34 3.34", "O4 | -0.95 -0.51 1.31 | -0.02 -0.17 0.12 | 0.00 0.00 | -1.13 -1.12", "Si2 | 1.28 -1.92 -1.53 | -0.10 0.13 0.04 | 0.00 0.00 | 3.34 3.34", "O5 | -3.34 -1.59 2.24 | -0.10 0.04 0.04 | 0.00 0.00 | -1.46 -1.48", "O6 | -3.47 0.38 0.47 | 0.01 -0.03 0.01 | 0.00 0.00 | -1.45 -1.44", "O7 | -2.69 0.95 2.97 | 0.02 0.02 -0.01 | 0.00 0.00 | -1.44 -1.45", "O8 | 2.30 0.82 2.07 | -0.01 0.03 0.05 | 0.00 0.00 | -1.66 -1.66", "O9 | 0.02 -2.67 -2.34 | -0.04 0.06 -0.01 | 0.00 0.00 | -1.66 -1.66", "Si3 | -1.71 2.10 -2.22 | 0.22 -0.22 0.11 | 0.02 0.00 | 3.33 3.34", "O10 | -0.70 2.97 -3.09 | 0.10 -0.06 0.06 | 0.00 0.00 | -1.68 -1.68", "O11 | -2.61 3.02 -1.27 | 0.05 -0.03 -0.13 | 0.00 0.00 | -1.67 -1.67", "O12 | -2.64 1.11 -3.08 | -0.02 0.03 0.03 | 0.00 0.00 | -1.67 -1.67"]}, "curves_in_HSE06": {"columns": "x | Q in u½Å | the cell's energy in eV above its own minimum, of As_Si–v_Si(0) | of As_Si–v_Si(-1). Brackets mark a point that the curve leaves out, as one charge's electrons are changing their state there or before it, and a dash one that wasn't obtained.", "points": ["-0.63 | -3.98 | 2.568 | (4.230)", "-0.46 | -2.92 | 1.391 | (3.148)", "-0.31 | -1.96 | 0.612 | 2.480", "-0.19 | -1.17 | 0.209 | 2.159", "0.00 | 0.00 | 0.000 | 2.003", "0.12 | 0.79 | 0.070 | 2.019", "0.25 | 1.58 | 0.227 | 2.013", "0.38 | 2.37 | 0.391 | 1.876", "0.50 | 3.16 | 0.519 | 1.552", "0.62 | 3.95 | 0.632 | 1.076", "0.75 | 4.75 | 0.805 | 0.562", "0.88 | 5.54 | 1.133 | 0.159", "1.00 | 6.33 | 1.688 | 0.000", "1.12 | 7.09 | 2.467 | 0.171", "1.22 | 7.74 | 3.314 | 0.611", "1.34 | 8.45 | 4.397 | 1.400", "1.45 | 9.20 | (5.704) | 2.583"]}, "host_crystal": {"primitive_cell_Å": ["4.9192 0.0000 0.0000", "-2.4596 4.2602 0.0000", "0.0000 0.0000 5.4160"], "supercell_matrix": [[-2, 1, 0], [-2, -3, 0], [2, 1, 2]], "nearest_image_Å": 13, "means_over_directions_in_r²SCAN": {"optical_permittivity": 2.4, "static_permittivity": 4.5, "mean_longitudinal_optical_phonon_meV": 124}, "masses_of_one_band_and_valley_in_HSE06": {"electron": {"density_of_states": 0.49, "harmonic_mean": 0.49}, "hole": {"density_of_states": 4.2, "harmonic_mean": 3.0}}}, "notes_on_the_results": {"notes_with_values_in_HSE06_unless_they_name_another_method": ["This As_Si–v_Si(-1) lies 1.05 eV above the lowest that was found at that charge, and so is metastable. The level between the two charges' lowest states is at 3.28 eV from the valence band's edge.", "In HSE06, DD-r²SCAN, HISS and r²SCAN the level stops moving along the line before it reaches the conduction band. An excited state, which an extended curve may follow, or other motions could still take it there, so this doesn't show that electrons are captured slowly.", "In HSE06 and r²SCAN an atom moves by over 0.6 Å, so one straight vibration describes the change only roughly.", "In DD-r²SCAN the carrier moves to other atoms on the way to the valence band, and the curves follow it. Its first orbital might give a lower barrier.", "In DD-r²SCAN and HISS a curve has a hump between the minima, so the straight line is a poor path, and its barriers, phonon energies and cross-sections may be far off.", "A level that involves a strongly relaxed state can depend on the cell. "]}, "run_times": ["HSE06 relaxation and search for lower electronic states in our DFT code, 4 runs (143 atoms): 18 to 29 s each on one H100.", "HSE06 in our DFT code: both charges' relaxations, the points of both curves, and the searches for lower electronic states (143 atoms): 157 s on one H100.", "HSE06 relaxation of the perfect supercell, and band edges in the primitive cell, in our DFT code (144 atoms): 15 s on one H200.", "HSE06 electron–phonon couplings with the band edges in our DFT code (143 atoms): 111 s on one H100.", "DD-r²SCAN in our DFT code: both charges' relaxations, the points of both curves, and the searches for lower electronic states (143 atoms): 270 s on one H100.", "DD-r²SCAN relaxation of the perfect supercell, and band edges in the primitive cell, in our DFT code (144 atoms): 14 s on one H200.", "HISS in our DFT code: both charges' relaxations, the points of both curves, and the searches for lower electronic states (143 atoms): 280 s on one H100.", "HISS relaxation of the perfect supercell, and band edges in the primitive cell, in our DFT code (144 atoms): 24 s on one H200.", "r²SCAN in our DFT code: both charges' relaxations, the points of both curves, and the searches for lower electronic states (143 atoms): 859 s on 32 vCPUs (AMD EPYC 9755).", "r²SCAN relaxation of the perfect supercell, and band edges in the primitive cell, in our DFT code (144 atoms): 10 s on 32 vCPUs (AMD EPYC)."]}